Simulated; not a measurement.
{"formula": "Ce4AsS3", "space_group": "I4/mmm", "property": "band gap", "method": {"name": "HSE06, without phonons or spin–orbit coupling", "program": "dft", "known_error": "In our tests HSE06 left no gap in two magnets that are measured to have one of about 1 eV or more."}, "notes": ["The calculation keeps the crystal's symmetry, so it could miss a gap that needs orbitals or charges to order, or atoms to pair.", "The remaining notes are on the crystal's structure and ground state.", "r²SCAN leaves the 4f electron of trivalent Ce at the Fermi level, which can make an insulator a metal. A partly filled 4f shell has several states in r²SCAN, and a calculation can end in one that is up to 0.1 eV per atom above the lowest.", "r²SCAN can give a metal moments that are too large, or that the real one lacks, and can choose the wrong order."], "caution": "The crystal's structure or ground state is in some doubt; see the notes after the results.", "values": {"band_gap_eV": 0.0}, "structure": {"cell": {"a": 5.886, "c": 11.773}, "sites": [["Ce", "4c", 0, 0.5, 0], ["Ce", "4e", 0, 0, 0.252], ["As", "2a", 0, 0, 0], ["S", "2b", 0, 0, 0.5], ["S", "4d", 0, 0.5, 0.25]], "relaxed_in": "r²SCAN", "starting_structure": "a calculated one from the Alexandria database"}, "ground_state": {"method": "r²SCAN", "program": "dft", "energy_above_hull_meV_per_atom": 0, "band_gap_eV": 0.0, "magnetic_order": "ferrimagnetic", "kind_of_order_is_decided_in_this_method": false}, "notes_on_the_results": {"notes": ["Neither spin has a gap at the Fermi level in HSE06.", "The remaining notes are on the crystal's structure and ground state.", "The magnetic order is undecided, since the lowest states are too close to rank with confidence.", "The magnetic order is in doubt, since the runs that ranked the orders may have filled the orbitals differently."]}, "run_times": {"this_property": ["HSE06 single point with band energies, 2 runs (8 atoms, 75 k-points, bands at 7 k-points, spin-polarised): 4.9 to 6.6 min each on 16 vCPUs (Intel Xeon).", "PBEsol+U single point, 2 runs (8 atoms, 16 k-points, spin-polarised): 15 to 39 s each on 4 vCPUs (Intel Xeon).", "PBEsol+U search for the lowest filling of the orbitals (8 atoms, 16 k-points, spin-polarised, light settings): 35 s on 4 vCPUs (Intel Xeon).", "Together these used 3.2 vCPU-hours."]}}